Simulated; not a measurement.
{"formula": "Ba2CuO4", "space_group": "I4/mmm", "property": "Bader charges", "method": {"name": "r²SCAN, with Bader's analysis of the density", "program": "our DFT code", "known_error": "In our tests on over 100 crystals, our DFT code's and VASP's mean charges of an element differed by 0.01 e in the median, and by about 0.3 e at most, in perchlorates, where our DFT code's match a calculation with all the electrons."}, "notes": ["Sites are numbered by element in the order of the structure's list, and are given only where an element's atoms differ by 0.05 e or more.", "A Bader charge is not an oxidation state: in a salt it's usually smaller, and in an alloy it also counts how the atoms share the space.", "Our own script averages the atoms' charges, and gives any maximum of the density on a bond between two like atoms of a non-metal or metalloid to those atoms.", "Electrons between the atoms, as in an electride, count as an atom's unless the density has a maximum there."], "caution": "The crystal's structure or ground state is in some doubt; see the notes after the results.", "values": {"mean_charges_e": {"Ba": 1.55, "Cu": 1.39, "O": -1.12}, "charges_of_unlike_sites_e": {"O1": -1.08, "O2": -1.17}, "mean_basin_volumes_Å3": {"Ba": 22.6, "Cu": 7.4, "O": 12.8}}, "structure": {"cell": {"a": 4.007, "c": 12.924}, "sites": [["Ba", "4e", 0, 0, 0.3583], ["Cu", "2a", 0, 0, 0], ["O", "4c", 0, 0.5, 0], ["O", "4e", 0, 0, 0.1468]], "relaxed_in": "r²SCAN", "starting_structure": "a calculated one from the Alexandria database"}, "ground_state": {"method": "r²SCAN", "program": "our DFT code", "energy_above_hull_meV_per_atom": 64, "magnetic_order": "none"}, "notes_on_the_results": {"notes": ["The remaining notes are on the crystal's structure and ground state.", "By the formula's charges, there are holes on its Cu or its anions, which r²SCAN may spread too far. So the real crystal may have moments or a gap, as most other salts with such holes do in our calculations."]}, "run_times": {"this_property": ["Our DFT code, r²SCAN single point with Bader charges (7 atoms, 864 k-points): 9 s on 4 vCPUs (AMD EPYC)."]}}